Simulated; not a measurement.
{"formula": "In(OH)3", "space_group": "R-3", "property": "relaxed structure and ground state", "method": {"name": "rVV10", "program": "VASP 6.6.1", "in_general": "The crystal is relaxed with density functional theory in VASP, a plane-wave PAW code, using rVV10, a nonlocal van der Waals functional, with spin. DFT starts from a learned potential's guess (PET-MAD or PET-OMat) where that lies near the starting structure, and from the starting structure too where the guess goes far. A few collinear magnetic orders are tried wherever a moment survives, and the relaxation keeps the starting symmetry unless such an order lowers it. All this is at 0 K, for perfectly ordered crystals, without zero-point energy, spin–orbit coupling or a Hubbard U. VASP gives the energies, forces and stresses, and our own optimiser moves the atoms and the cell, with the stress corrected for the finite cutoff.", "caveats": ["The real crystal is cubic, with each H in one of two places at random. This is an ordered model of it."]}, "structure": {"cell": {"a": 11.444, "c": 6.93}, "sites": [["In", "3a", 0, 0, 0], ["In", "9e", 0.5, 0, 0], ["O", "18f", 0.0051, 0.1637, 0.1744], ["O", "18f", 0.0545, 0.2733, 0.607], ["H", "18f", 0.0243, 0.5987, 0.6481], ["H", "18f", 0.0753, 0.8805, 0.738]], "relaxed_in": "rVV10", "starting_structure": "a calculated one from the Materials Project", "before_relaxation": {"space_group": "R-3", "cell": {"a": 11.299, "c": 6.842}, "sites": [["In", "3a", 0, 0, 0], ["In", "9e", 0.5, 0, 0], ["O", "18f", 0.0059, 0.1628, 0.1761], ["O", "18f", 0.0541, 0.2744, 0.6059], ["H", "18f", 0.0256, 0.6002, 0.6485], ["H", "18f", 0.0758, 0.8808, 0.7379]]}}, "values": {"volume_Å3_per_atom": 9.36, "density_g_per_cm3": 4.2, "formation_energy_eV_per_atom": -1.332, "band_gap_eV": 2.56, "least_direct_gap_eV": 2.64, "magnetic_order": "none"}, "notes_on_the_results": {"notes": ["Relaxed In(OH)₃: space group R-3, 28 atoms in the primitive cell, 9.36 Å³ per atom, 4.20 g/cm³", "Neighbours: In1 has 6 O at 2.21 Å [InO₆ octahedron]. In2 has 6 O (2 at 2.19, 2 at 2.20 and 2 at 2.23 Å) [InO₆ octahedron, angles 86 to 94°]. O1 has 1 H at 1.00 Å and 2 In at 2.19 and 2.21 Å (In–O–In 133°). O2 has 1 H at 1.00 Å and 2 In at 2.20 and 2.23 Å (In–O–In 131°). H1 has 1 O at 1.00 Å, and faces 1 O at 1.84 Å (O–H···O 175°). H2 has 1 O at 1.00 Å, and faces 1 O at 1.69 Å (O–H···O 173°).", "Formation energy: −1.332 eV per atom, from fcc In (space group Fm-3m, not its usual form), O₂ molecules and H₂ molecules.", "Magnetism: no moments survive from a start with parallel spins.", "Band gap (rVV10): 2.56 eV, indirect, from the zone-boundary point k = (0, 1, 0.5) to Γ. The least direct gap is 2.64 eV, at Γ. Here k is in the reciprocal axes of the conventional cell."]}, "run_times": {"this_calculation": ["The learned potential PET-MAD, first guess at the structure, which DFT may not use (28 atoms): 15 s on 4 vCPUs (AMD EPYC).", "VASP, rVV10 single point, 2 runs (28 atoms): 74 s (3×3×3 k-mesh, spin-polarised, light settings) and 1.9 min (80 k-points) on 32 vCPUs (AMD EPYC).", "The learned potential PET-OMat, finite-difference Hessian to precondition DFT's relaxation (28 atoms): 10 s on 4 vCPUs (Intel Xeon).", "VASP, rVV10 relaxation (28 atoms, 3×3×3 k-mesh, 3 steps): 2.1 min on 32 vCPUs (AMD EPYC).", "VASP, rVV10 single point with band energies (28 atoms, 32 k-points, bands at 47 k-points): 3.4 min on 32 vCPUs (AMD EPYC).", "Together these used 4.7 vCPU-hours."]}}